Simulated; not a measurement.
{"series": "Core levels after adsorption of compounds of Mo on α-cristobalite SiO₂(101) with 2.4 OSiMe₃ and 2.4 OH per nm²", "what_changes": "the ligands", "about": "These values are gathered from the members' own records, and the series may have further members that aren't given here. A pair of members is compared in the methods that have both. The methods disagree on it if two put it in opposite orders, each by more than any stated margin, and it's otherwise too close to tell if one is within that margin. Signs are counted likewise. A percentage is null where the mean size is within the margin. Agreement between methods doesn't show that they're right.", "quantities": [{"quantity": "Mo 3d5/2 binding energy from the clean face's vacuum level, in eV", "methods_and_checks": ["Plane-wave PAW DFT in VASP 6.6.1, as the difference of total energies with and without a core hole, corrected on a surface for the hole's periodic images. Each functional takes the same structure, which r²SCAN+rVV10 in our DFT code relaxed, mostly from a learned potential's proposal. Each element's binding energies are tied to one measured line, so the functionals' agreement on their size shows little, and it's their changes between members that test them. The runs have a frozen core, and on our test molecules r²SCAN's 2p shifts of Al, Si, P and S were on average 6 to 7% larger than all-electron PySCF's, by up to 0.6 eV, and some metals' were off by as large a share or more. A small shift whose initial- and final-state parts nearly cancel can be off by a larger one. A member with unlike atoms of an element gives the sort that its note names. Unless the quantity names an element, that atom can be of another element from one member to the next, as the one that binds comes first. Outside metals each face has its own zero, its vacuum level, so a change of binding energy between faces includes that of their potentials, and spectra wouldn't show it as it stands. Members can differ in their site and coverage, and their own records have the known errors."], "members": [{"member": "MoCl5", "note": "3d5/2 of Mo in MoCl5, bonded to 5 Cl, and to O of the surface; its own record has a doubt; its sort is unchecked against measurements. Its energy was slow to settle, probably as electrons drifted into a level that the hole pulls down, so every functional's value may include some or all of that transfer.", "r²SCAN": 237.3, "HSE06": 238.05, "PBEsol": 236.74}, {"member": "Mo(NtBu)2(NMe2)2", "note": "3d5/2 of Mo in Mo(NtBu)2(NMe2)2 (which has no bond to the surface), bonded to 4 N; its sort is unchecked against measurements", "r²SCAN": 234.55, "HSE06": 235.13, "PBEsol": 234.18}], "agreement": {"margin": 0.1, "all methods": {"on_each_member's_sign": {"agree": 2, "disagree": 0}, "on_each_pair's_order": {"agree": 1, "disagree": 0}}, "HSE06 against r²SCAN": {"on_each_member's_sign": {"agree": 2, "disagree": 0}, "on_each_pair's_order": {"agree": 1, "disagree": 0}, "mean_difference": 0.665, "mean_absolute_difference_as_percent_of_the_mean_size": 0.3, "mean_absolute_difference_in_changes_between_members_as_percent_of_their_mean_size": 6.2}, "PBEsol against r²SCAN": {"on_each_member's_sign": {"agree": 2, "disagree": 0}, "on_each_pair's_order": {"agree": 1, "disagree": 0}, "mean_difference": -0.465, "mean_absolute_difference_as_percent_of_the_mean_size": 0.2, "mean_absolute_difference_in_changes_between_members_as_percent_of_their_mean_size": 6.9}}}]}